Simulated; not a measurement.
{"formula": "Li4P2S6", "space_group": "P-3m1", "property": "elastic stiffness", "method": {"name": "r²SCAN, from the stresses under strains of about 1% with the atoms relaxed, at 0 K", "program": "dft", "known_error": "In our tests of r²SCAN on semiconductors and insulators without moments, the bulk modulus was typically 6% from the measured one (167 crystals), and the shear modulus 4%, mostly too high (57)."}, "notes": ["The constants are the independent ones, in Voigt's notation, with x along a and y in the plane of a and b.", "The first three moduli are a polycrystal's, as Hill's means of Reuss's and Voigt's bounds, and they give the sound speeds and the Debye temperature. The hydrostatic bulk modulus is a single crystal's, in the limit of zero pressure. The minimum conductivity is Cahill's estimate of what vibrations alone would carry in the same solid fully disordered, at high temperature, and isn't the crystal's.", "An elastically stable crystal can still have unstable vibrations.", "The remaining notes are on the crystal's structure and ground state.", "The gap in r²SCAN is typically 20 to 30% too narrow, by our tests."], "caution": "The crystal's structure or ground state is in some doubt; see the notes after the results.", "structure": {"cell": {"a": 10.541, "c": 6.608}, "sites": [["Li", "6g", 0.3331, 0, 0], ["Li", "6h", 0.3335, 0, 0.5], ["P", "2c", 0, 0, 0.3302], ["P", "2d", "1/3", "2/3", 0.1654], ["P", "2d", "1/3", "2/3", 0.8239], ["S", "6i", 0.1082, 0.8918, 0.7412], ["S", "6i", 0.2253, 0.7747, 0.2392], ["S", "6i", 0.4416, 0.5584, 0.7534]], "relaxed_in": "r²SCAN", "starting_structure": "a calculated one from the Materials Cloud three-dimensional crystals database, as copied in the data set Massive Atomic Diversity"}, "values": {"bulk_modulus_GPa": 37.8, "shear_modulus_GPa": 27.1, "young_modulus_GPa": 65.6, "poisson_ratio": 0.21, "elastically_stable": true, "elastic_constants_GPa": {"C11": 94.5, "C12": 25.1, "C13": 12.5, "C33": 61.5, "C44": 19.7, "C14": 0.5}, "density_g_per_cm3": 2.21, "hydrostatic_bulk_modulus_GPa": 36.5, "bulk_modulus_bounds_GPa": [36.5, 39.0], "shear_modulus_bounds_GPa": [26.0, 28.2], "universal_anisotropy_index": 0.48, "bulk_over_shear_modulus": 1.39, "young_moduli_along_x_y_z_GPa": [86.4, 86.4, 58.9], "linear_compressibilities_along_x_y_z_per_TPa": [6.96, 6.96, 13.4], "longitudinal_sound_speed_km_per_s": 5.78, "transverse_sound_speed_km_per_s": 3.5, "mean_sound_speed_km_per_s": 3.87, "debye_temperature_K": 442, "minimum_lattice_thermal_conductivity_W_per_m_K": 1.0}, "ground_state": {"method": "r²SCAN", "program": "dft", "energy_above_hull_meV_per_atom": 0, "magnetic_order": "none"}, "notes_on_the_results": {"notes": ["The remaining notes are on the crystal's structure and ground state.", "Learned potentials relaxed some other structures of this formula and put them higher, and DFT didn't calculate them, so one may still be lower."]}, "run_times": {"this_property": ["r²SCAN relaxation in a fixed cell for the elastic constants, 5 runs (36 atoms, 36 k-points): from 20 s (4 steps) to 31 s (7 steps) on 16 vCPUs (AMD EPYC), summing to 2.2 min."]}}